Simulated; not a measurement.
{"formula": "Ca2TiMoO6", "space_group": "P2_1/c", "property": "altermagnetism and spin splitting", "method": {"name": "r²SCAN+U (U = 1.4 eV on Ti and 2.7 eV on Mo)", "program": "dft", "known_error": "Its classing of a given order agreed with a second analysis for all 137 antiferromagnets in our tests, so it is as sure as the calculated order and structure."}, "notes": ["These values belong to the calculated collinear order, which may well not be the real one, and another order would have others.", "The remaining notes are on the crystal's structure and ground state.", "The gap in r²SCAN+U may be too narrow, but a U on Mo or W can also open a gap in a crystal that is really a metal.", "r²SCAN+U can choose the wrong magnetic order, or give one to a crystal that really has none."], "structure": {"cell": {"a": 5.43, "b": 5.557, "c": 9.441, "beta": 125.55}, "sites": [["Ca", "4e", 0.2624, 0.048, 0.7489], ["Ti", "2a", 0, 0, 0], ["Mo", "2d", 0.5, 0, 0.5], ["O", "4e", 0.1597, 0.0254, 0.2476], ["O", "4e", 0.2448, 0.7167, 0.0489], ["O", "4e", 0.3388, 0.2065, 0.0454]], "relaxed_in": "r²SCAN+U (U = 1.4 eV on Ti and 2.7 eV on Mo)", "starting_structure": "a guess, made by putting other elements into a known structure and scaling its cell"}, "values": {"is_altermagnet": false, "largest_spin_moment_within_a_sphere_μB": 1.06, "best_other_order_less_best_altermagnet_meV_per_magnetic_atom": -20}, "ground_state": {"method": "r²SCAN+U", "program": "dft", "energy_above_hull_meV_per_atom": 4, "magnetic_order": "antiferromagnetic"}, "notes_on_the_results": {"notes": ["In the calculated order, spins are opposed in all of the Mo–Mo pairs at 5.43 Å and in half at 5.45 Å. The real crystal's pattern can be another.", "It isn't an altermagnet, since a translation takes one spin's atoms to the other's, which makes the two spins' bands the same at every k-point. Of the orders that were searched, the best altermagnet lies 20 meV per Mo higher. That compares the best order of each sort on the structure and k-points of the search's rougher runs, and so leaves out what each gains by relaxing. The two oppose about the same shares of the near pairs of spins, so a list of orders by those shares may show them as one."]}}